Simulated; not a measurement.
{"formula": "Li2Pt2Zn3Al", "space_group": "P-4m2", "property": "relaxed structure and formation energy", "method": {"name": "r²SCAN", "program": "our DFT code", "known_error": "On alloys and other crystals with few anions or none in our tests, it missed measured formation enthalpies by 0.05 eV per atom and volumes by 1.5% on average. Its competing phases and elements may have used any of our builds. Put on one zero, their energies agreed within 0.13 meV per atom in nine of ten, but about one magnetic run in fifty ended in another state."}, "notes": ["A learned potential took the relaxation's first steps, and DFT finished it. No distortion of lower symmetry was looked for, except any that an order of spins or orbitals brings, so the crystal may be unstable against one.", "The values with spin–orbit coupling rest on a further run, with no atom moved. All the others leave it out. In our tests on six compounds, our DFT code and VASP differed by 0.01 eV per atom on average in the coupling's effect on the formation energy.", "The hull is built from a list of measured and predicted phases of these elements, in the same method. Most of those were relaxed by a learned potential and then loosely by DFT, which in a few left the potential's cell as it was.", "In our tests the cohesive energies of 22 transition metals missed by 0.4 eV per atom on average, and a compound carries its elements' errors in proportion.", "The states at the Fermi level are averaged over about 0.1 eV.", "A label such as Zn1 counts that element's sites, in the structure's order.", "The formation energy is relative to bcc Li, fcc Pt, hcp Zn and fcc Al.", "Our list of phases has no other structure of this formula, so none was compared."], "values": {"formation_energy_eV_per_atom": -0.668, "energy_above_hull_meV_per_atom": 0, "cohesive_energy_eV_per_atom": 3.48, "band_gap_eV": 0.0, "states_at_fermi_level_per_eV_per_atom": 0.28, "unenhanced_sommerfeld_coefficient_mJ_per_K2_per_mol_of_atoms": 0.65, "density_g_per_cm3": 9.45, "volume_Å3_per_atom": 13.78, "magnetic_order": "none", "formation_energy_with_spin_orbit_eV_per_atom": -0.656, "band_gap_with_spin_orbit_eV": 0.0, "states_at_fermi_level_with_spin_orbit_per_eV_per_atom": 0.28, "dimensions_of_bonding": 3, "is_polar": false, "nearest_neighbours_Å": {"Li–Zn": 2.58, "Pt–Al": 2.59, "Pt–Zn": 2.59}, "neighbours": {"Li": "6 Zn (4 at 2.58 and 2 at 2.65 Å), 2 Al at 2.65 Å and 6 Pt (4 at 3.01, 1 at 3.03 and 1 at 3.05 Å)", "Pt": "6 Zn (2 at 2.59 and 4 at 2.65 Å), 2 Al at 2.59 Å and 6 Li (4 at 3.01, 1 at 3.03 and 1 at 3.05 Å)", "Zn1": "4 Li at 2.58 Å, 4 Pt at 2.65 Å, 4 Zn at 3.01 Å and 2 Al at 3.04 Å", "Zn2": "4 Li at 2.58 Å, 4 Pt at 2.65 Å and 6 Zn (4 at 3.01 and 2 at 3.04 Å)", "Zn3": "4 Pt at 2.59 Å, 4 Li at 2.65 Å, 4 Al at 3.01 Å and 2 Zn at 3.04 Å", "Al": "4 Pt at 2.59 Å, 4 Li at 2.65 Å and 6 Zn (4 at 3.01 and 2 at 3.04 Å)"}, "lowest_mixture_of_other_formulas": [{"formula": "LiPtZn2", "space_group": "Fm-3m", "share_of_atoms": 0.75, "formation_energy_eV_per_atom": -0.593, "structure_is_from": "the Materials Project"}, {"formula": "LiPtAl2", "space_group": "Fm-3m", "share_of_atoms": 0.25, "formation_energy_eV_per_atom": -0.886, "structure_is_from": "the Materials Project"}], "energy_above_that_mixture_meV_per_atom": -2}, "structure": {"cell": {"a": 4.26, "c": 6.073}, "sites": [["Li", "2g", 0, 0.5, 0.2393], ["Pt", "2g", 0, 0.5, 0.7413], ["Zn", "1a", 0, 0, 0], ["Zn", "1b", 0.5, 0.5, 0], ["Zn", "1c", 0.5, 0.5, 0.5], ["Al", "1d", 0, 0, 0.5]], "relaxed_in": "r²SCAN", "before_relaxation": {"source": "a calculated one from the Open Quantum Materials Database", "space_group": "P-4m2", "cell": {"a": 4.302, "c": 6.093}, "sites": [["Li", "2g", 0, 0.5, 0.2398], ["Pt", "2g", 0, 0.5, 0.7399], ["Zn", "1a", 0, 0, 0], ["Zn", "1b", 0.5, 0.5, 0], ["Zn", "1c", 0.5, 0.5, 0.5], ["Al", "1d", 0, 0, 0.5]]}}, "notes_on_the_results": {"notes": ["No lower state came from starting with parallel spins."]}, "run_times": {"relaxation_and_ground_state": ["The learned potential PET-MAD, first guess at the structure, which DFT may not use (8 atoms): 18 s on 4 vCPUs (AMD EPYC).", "Our DFT code, r²SCAN single point, 5 runs (8 atoms): from 9 s (256 k-points, light settings) to 18 s (768 k-points) on 4 vCPUs (Intel Xeon), summing to 67 s.", "Our DFT code, r²SCAN relaxation (8 atoms, 360 k-points, 5 steps): 19 s on 4 vCPUs (Intel Xeon).", "Our DFT code, r²SCAN single point with band energies (8 atoms, 392 k-points, bands at 193 k-points): 23 s on 4 vCPUs (Intel Xeon).", "Our DFT code, r²SCAN single point with density of states (8 atoms, 245 k-points, 1,960-point k-mesh for the density of states): 18 s on 4 vCPUs (Intel Xeon).", "Our DFT code, r²SCAN+SOC single point with density of states (8 atoms, 245 k-points, 1,960-point k-mesh for the density of states): 23 s on 16 vCPUs (Intel Xeon).", "Together these used 16 vCPU-minutes."]}}